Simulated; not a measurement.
{"formula": "BaLaCuSe3", "space_group": "Pnma", "property": "effective masses", "method": {"name": "r²SCAN+rVV10 without spin–orbit coupling or phonons, as the bare bands' conductivity masses, averaged over each edge's carriers at 300 K", "program": "The DFT code and BoltzTraP2 26.3.1", "known_error": "In our tests against HSE06 with spin–orbit coupling, r²SCAN's mean masses were 8% off for the electrons of 12 semiconductors and 13% off for the holes of nine, which were mostly too light."}, "notes": ["A carrier's mass is the harmonic mean over directions.", "The distance to the next band is the least at one k-point, among the states within 0.1 eV of the edge.", "The remaining notes are on the crystal's structure and ground state.", "A crystal with this formula and space group has been made, but this one began from another, predicted structure, and needn't have the same arrangement of atoms.", "r²SCAN+rVV10 puts Cu's and Ag's filled d levels too high, so such a compound's gap is typically 0.6 to 1.1 eV too narrow, and can close."], "structure": {"cell": {"a": 11.772, "b": 4.385, "c": 12.194}, "sites": [["Ba", "4c", 0.1863, 0.25, 0.0046], ["La", "4c", 0.013, 0.25, 0.6828], ["Cu", "4c", 0.2559, 0.25, 0.2909], ["Se", "4c", 0.1108, 0.25, 0.4404], ["Se", "4c", 0.2758, 0.25, 0.7026], ["Se", "4c", 0.4517, 0.25, 0.3533]], "relaxed_in": "r²SCAN+rVV10", "starting_structure": "a calculated one from the Open Quantum Materials Database"}, "values": {"electron_mass_mₑ": 0.79, "electron_masses_by_direction_mₑ": {"along b": 0.46, "along a": 1.0, "along c": 1.6}, "electron_density_of_states_mass_mₑ": 0.97, "effective_density_of_conduction_states_at_300_K_per_cm3": 2.4e+19, "conduction_bottom_at": "Γ", "distance_to_the_next_conduction_band_eV": 0.25, "hole_mass_mₑ": 1.1, "hole_masses_by_direction_mₑ": {"along c": 0.69, "along a": 1.5, "along b": 1.7}, "hole_density_of_states_mass_mₑ": 1.0, "effective_density_of_valence_states_at_300_K_per_cm3": 2.6e+19, "valence_top_at": "Γ", "distance_to_the_next_valence_band_eV": 0.04}, "ground_state": {"method": "r²SCAN+rVV10", "program": "dft", "energy_above_hull_meV_per_atom": 0, "magnetic_order": "none"}, "run_times": {"this_property": ["r²SCAN+rVV10 single point with band energies, 6 runs (24 atoms, 20 k-points): from 14 s (bands at 24 k-points) to 2.5 min (bands at 320 k-points) on 16 vCPUs, summing to 7.7 min.", "BoltzTraP2, band interpolation and Boltzmann transport (24 atoms, 12 bands, 350 irreducible k-points): 10 s on 4 vCPUs (AMD EPYC).", "Together these used 2.1 vCPU-hours."]}}